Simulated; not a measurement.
{"formula": "BiSCl", "space_group": "Pnma", "property": "dielectric response", "method": {"name": "r²SCAN perturbation theory for the field, and r²SCAN+rVV10 finite displacements for the vibrations, at 0 K", "program": "dft", "known_error": "In our tests of r²SCAN on salts of Pb or Bi, without spin–orbit coupling, the static permittivity was typically 17% from the measured one and up to 68% (12 crystals), and no electronic permittivity under 10 was compared with a measurement."}, "notes": ["The indices and the reflectance, at normal incidence, hold well below the gap and above the vibrations, and the polarisability is by Clausius and Mossotti's relation. A single permittivity is a mean over directions, and the single index and the reflectance follow from the mean electronic permittivity. The principal indices are listed lowest first, and the birefringence is their spread.", "Tensors have x along a and y in the plane of a and b, and a Born tensor is that of the atom at its site's listed position, with a row for each direction of the field.", "The listed frequencies are harmonic, at Γ and transverse, with each degenerate set given once. Stability away from Γ wasn't calculated.", "The remaining notes are on the crystal's structure and ground state.", "Without spin–orbit coupling, the gap in r²SCAN+rVV10 of a compound of Pb, Bi or Po can be far wider than the real one, as it is in PbTe and Bi₂Te₃.", "With spin–orbit coupling a gap in r²SCAN+rVV10 is usually too narrow, so it needn't be nearer the real one than the gap without."], "structure": {"cell": {"a": 7.815, "b": 3.99, "c": 9.898}, "sites": [["Bi", "4c", 0.1394, 0.25, 0.1342], ["S", "4c", 0.3225, 0.25, 0.451], ["Cl", "4c", 0.0175, 0.25, 0.6909]], "relaxed_in": "r²SCAN+rVV10", "starting_structure": "a measured one from the Crystallography Open Database"}, "values": {"static_permittivity": 35.7, "electronic_permittivity": 6.7, "ionic_permittivity": 29.0, "refractive_index": 2.59, "principal_refractive_indices": [2.363, 2.563, 2.817], "birefringence": 0.454, "reflectance_below_the_gap": 0.196, "electronic_polarisability_Å3_per_formula_unit": 12.1, "static_permittivity_tensor": [[12.0, 0, 0], [0, 72.2, 0], [0, 0, 22.9]], "electronic_permittivity_tensor": [[5.59, 0, 0], [0, 7.93, 0], [0, 0, 6.57]], "born_charges_e": [{"site": "Bi", "mean": 4.13, "tensor": [[2.94, 0, 0.5], [0, 5.55, 0], [1.11, 0, 3.91]]}, {"site": "S", "mean": -1.99, "tensor": [[-1.24, 0, 0], [0, -2.71, 0], [0.63, 0, -2.01]]}, {"site": "Cl", "mean": -2.15, "tensor": [[-1.7, 0, 0.66], [0, -2.84, 0], [1.01, 0, -1.91]]}], "infrared_active_frequencies_cm-1": [53, 54, 71, 116, 121, 140, 160, 228, 260, 262, 296, 304], "permittivity_that_each_adds": [0.55, 2.75, 21.0, 0.86, 0.05, 2.42, 0.54, 0.4, 0.12, 0.14, 0.1, 0.05], "other_optical_frequencies_cm-1": [27, 45, 48, 50, 62, 95, 105, 108, 108, 112, 125, 135, 166, 200, 221, 242, 245, 258, 269, 289, 292], "highest_polar_longitudinal_frequency_cm-1": 310}, "ground_state": {"method": "r²SCAN+rVV10", "program": "dft", "energy_above_hull_meV_per_atom": 0, "magnetic_order": "none"}, "notes_on_the_results": {"notes": ["Of the 29.0 that the ions add to the mean permittivity, 21.0 comes from the vibration at 71 cm⁻¹ (kinetic energy 71% Cl and 21% Bi), 2.75 from that at 54 cm⁻¹ (84% Bi) and 2.42 from that at 140 cm⁻¹ (71% Cl, 16% Bi and 12% S). The lowest vibration that adds 0.1 or more is at 53 cm⁻¹ (80% Bi and 10% Cl), and adds 0.55. The polar vibrations' mean frequency, weighted by what each adds and taken over inverse squares, is 73 cm⁻¹.", "The lowest optical vibration's kinetic energy is 92% Bi, and the highest one's 91% S.", "The structure's symmetry forbids piezoelectricity."]}, "run_times": {"this_property": ["r²SCAN+rVV10 finite-difference Γ-point phonons with their ground state (12 atoms, 60 k-points): 45 s on 16 vCPUs (AMD EPYC).", "r²SCAN DFPT permittivity and Born charges with their ground state (12 atoms, 60 k-points, further k-points of its own for the field's response): 34 s on 16 vCPUs (AMD EPYC).", "Together these used 21 vCPU-minutes."]}}